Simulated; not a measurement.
{"formula": "NaBr·H2O", "space_group": "Pmma", "property": "Bader charges", "method": {"name": "r²SCAN+rVV10, with Bader's analysis of the density", "program": "our DFT code", "known_error": "In our tests on over 100 crystals, our DFT code's and VASP's mean charges of an element differed by 0.01 e in the median, and by about 0.3 e at most, in perchlorates, where our DFT code's match a calculation with all the electrons."}, "notes": ["A Bader charge is not an oxidation state: in a salt it's usually smaller, and in an alloy it also counts how the atoms share the space.", "Our own script averages the atoms' charges, and gives any maximum of the density on a bond between two like atoms of a non-metal or metalloid to those atoms.", "The remaining notes are on the crystal's structure and ground state.", "The gap in r²SCAN+rVV10 is typically 20 to 30% too narrow, by our tests."], "structure": {"cell": {"a": 6.748, "b": 4.202, "c": 5.442}, "sites": [["Na", "2a", 0, 0, 0], ["O", "2e", 0.25, 0, 0.2983], ["H", "4k", 0.25, 0.1807, 0.4108], ["Br", "2f", 0.25, 0.5, 0.7689]], "relaxed_in": "r²SCAN+rVV10", "starting_structure": "a calculated one, made by putting other elements into a structure from the Materials Project or the Crystallography Open Database and relaxing it with the learned potential PET-OMat"}, "values": {"mean_charges_e": {"Na": 0.88, "O": -1.26, "H": 0.6, "Br": -0.81}, "mean_basin_volumes_Å3": {"Na": 9.1, "O": 20.4, "H": 2.5, "Br": 42.7}}, "ground_state": {"method": "r²SCAN+rVV10", "program": "our DFT code", "energy_above_hull_meV_per_atom": 6, "magnetic_order": "none"}, "run_times": {"this_property": ["Our DFT code, r²SCAN+rVV10 single point with Bader charges (10 atoms, 240 k-points): 25 s on 4 vCPUs (Intel Xeon)."]}}